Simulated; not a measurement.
{"material": "amorphous SiO₂/largely crystalline HfO₂ with an oxide layer of 75% Al and 25% Sn", "family": "dipole layers between amorphous silica and largely crystalline hafnia", "design": {"dopant": "Sn", "codopant": "Al", "share": 75}, "added_cations_1e14_per_cm2": {"Al": 5.44, "Sn": 1.81}, "method": "Learned potentials made this structure. NEP89 quenched the two films, and PET-MAD relaxed them, and then, with every mass set to 25 u, melted the middle of the stack at 5000 K, held it at 3200 K for 4.5 ps, cooled it to 1400 K in 9 ps and then to 100 K, and relaxed it. r²SCAN at 500 eV (PAW, Γ point, dipole correction) then relaxed it for up to 12 steps, towards 0.12 eV/Å. Atoms tagged 0 stayed where the potentials put them, and those tagged 2 moved as one body. The undoped stacks' and crystalline oxides' values were calculated beforehand in the DFT code, with the same PAW files. A threshold shift is the vacuum step of a blank, which is the same stack with a layer of HfO₂, less this stack's.", "check_against_measurements": "This method missed its check: for six elements, differences between mean shifts were 0.32 V off, where 0.25 was allowed and predicting no change gives 0.44. That supports a large change's direction, and not its size. The other quantities are unchecked. Measured with Al alone, in other stacks: +40 mV for each 10¹⁴/cm² (Suarez-Segovia et al., IEEE Electron Device Letters), and +0.12 V for 0.56 nm of its oxide (Zheng et al., IEEE Transactions on Electron Devices, 2022). No measured shift was compared for Sn.", "limits": "There is no silicon channel, gate metal or fixed charge, and the layer was put at the interface by hand. The potentials have no explicit long-range electrostatics. PET-MAD's energies favour large dipoles more than r²SCAN's do, so it probably exaggerates differences between layers. The slab's free faces can set its gap. The melt's height is fixed by an assumed volume for each oxide, which the added thickness mostly repeats.", "note": "This is one small glass. Its step scatters from glass to glass by 0.6 to 1.2 V, depending on the layer, so only the mean of many is a prediction. A state's shares are as the DFT code divides it among the atoms, and another division would give other shares.", "zero_of_the_shifts": "The blank only adds HfO₂ to HfO₂, which should shift nothing, yet its vacuum step lies 0.26 ± 0.05 V from that of the stack with no layer, for an unknown cause. So the zero of these shifts is unsure by about that much, and those from the blank were mostly more negative than the measured ones. This layer's mean shift is negative from the blank and positive from the stack with no layer, so the calculation doesn't show which way it moves a threshold.", "threshold_shift_of_all_cells_V": {"mean": -0.05, "standard_error": 0.076, "cells": 117, "mean_from_the_stack_with_no_layer": 0.253}, "r2SCAN": {"vacuum_step_hafnia_less_silica_eV": 0.306, "slab_gap_eV": 3.063, "highest_filled_state_shares": {"O": 0.96, "Si": 0.0, "Hf": 0.04, "Al": 0.0, "Sn": 0.0}, "lowest_empty_state_shares": {"O": 0.57, "Si": 0.1, "Hf": 0.1, "Al": 0.02, "Sn": 0.21}, "threshold_shift_V": -1.688, "largest_force_left_eV_per_angstrom": 0.095, "dopants": {"Al": {"effective_coordination_number": 4.07, "oxygen_bond_angstrom": 1.776, "share_of_its_oxygens_on_Si": 0.19, "share_of_its_oxygens_on_Hf": 0.71}, "Sn": {"effective_coordination_number": 4.67, "oxygen_bond_angstrom": 2.014, "share_of_its_oxygens_on_Si": 0.1, "share_of_its_oxygens_on_Hf": 0.8}}, "Si_O_Si_bridges": 43, "oxygens_on_one_Si": 9, "O_O_bonds": 0}, "structure_from_the_learned_potentials": {"cell_angstrom": [10.5, 10.5, 29.0], "elements": "O O O O O O O O Si O Si O O O Si O Si O O Si O Si O O Si Si Si O O O Si O O O Si O Si O O O Si O O O O O O O O Si Si Si Si O Si O O O O Si O O Si O Si O Si O O O Si Si Hf O O Hf Hf O O O O Hf O O O O O Hf O Hf O O O O Hf O O Hf O Hf O Hf O O O O O O Hf O O O O Hf Hf Hf O Hf O O Hf O O O Hf O Hf O O O Hf Hf O O Hf O Hf O O O Hf O Hf O O O O O Al O O O O O O O Al O Sn Sn Al O Al Al Al", "tags": "001010101101101100101000000111100101010101101000101000101111001110101011212122221212212111121121211212122211222212112122112122122122112111121211111111111111111111111", "positions_angstrom": [[5.346, 7.885, 5.63], [6.791, 5.822, 6.031], [6.481, 10.285, 10.458], [0.037, 2.566, 6.846], [7.541, 8.505, 12.303], [3.437, 4.273, 8.265], [8.893, 5.355, 12.753], [1.665, 0.792, 5.878], [3.605, 9.132, 11.165], [6.98, 2.246, 10.129], [1.586, 2.216, 6.64], [6.375, 7.84, 10.031], [0.114, 9.143, 10.886], [2.336, 8.826, 7.377], [7.512, 0.758, 9.687], [1.669, 3.179, 10.062], [7.77, 0.373, 6.479], [4.191, 5.452, 6.007], [7.428, 6.017, 17.447], [1.474, 7.513, 7.853], [5.849, 4.172, 11.865], [8.383, 5.905, 6.3], [7.542, 0.557, 8.075], [5.347, 9.317, 7.827], [9.937, 8.491, 6.09], [5.214, 8.133, 8.942], [2.143, 9.734, 6.016], [7.69, 2.251, 13.694], [7.205, 9.8, 14.615], [3.863, 8.458, 9.731], [9.98, 0.012, 11.513], [5.153, 6.782, 8.026], [8.458, 3.424, 8.166], [2.749, 2.422, 12.265], [2.932, 2.97, 9.08], [3.318, 0.208, 10.97], [5.375, 6.476, 6.429], [8.121, 1.857, 16.3], [8.534, 5.994, 7.926], [2.36, 8.354, 11.815], [9.028, 3.075, 6.668], [10.033, 2.88, 14.731], [9.598, 4.919, 10.196], [8.937, 9.77, 6.18], [0.453, 6.574, 11.729], [9.098, 7.178, 5.554], [3.725, 9.862, 5.575], [1.899, 6.135, 7.074], [8.942, 0.516, 10.362], [8.52, 4.809, 9.036], [8.282, 9.106, 13.652], [2.922, 4.879, 6.834], [5.168, 9.394, 6.198], [10.449, 7.977, 7.545], [8.425, 2.79, 15.034], [0.84, 8.941, 5.312], [4.951, 8.875, 12.052], [0.507, 1.26, 11.639], [9.356, 10.155, 12.97], [1.291, 2.67, 11.572], [6.382, 10.398, 5.765], [2.355, 1.893, 8.027], [1.066, 7.835, 10.947], [4.23, 2.547, 10.059], [6.351, 3.632, 10.511], [8.192, 1.866, 5.971], [3.924, 1.624, 11.474], [2.261, 3.598, 6.043], [1.487, 7.316, 9.463], [8.988, 4.465, 5.816], [10.111, 5.191, 11.728], [6.402, 8.885, 11.277], [3.929, 2.445, 23.263], [9.508, 5.138, 19.166], [2.64, 4.198, 23.633], [5.938, 9.914, 16.149], [1.264, 4.197, 22.164], [0.141, 9.447, 21.867], [7.921, 5.94, 21.673], [7.916, 9.442, 21.672], [5.382, 1.273, 15.235], [3.926, 9.445, 23.264], [1.319, 4.065, 20.031], [5.394, 5.946, 21.866], [5.08, 7.695, 23.684], [9.305, 10.366, 19.054], [2.667, 9.445, 21.681], [3.175, 3.932, 17.923], [7.868, 4.318, 15.322], [8.898, 5.878, 14.638], [6.792, 0.859, 20.025], [7.885, 7.694, 23.625], [1.883, 9.542, 17.71], [3.015, 2.16, 18.787], [1.263, 7.698, 22.165], [1.219, 7.747, 20.088], [2.635, 0.695, 23.635], [0.228, 8.974, 18.895], [0.304, 7.38, 17.628], [3.931, 5.945, 23.261], [8.958, 7.888, 19.424], [6.515, 4.197, 22.158], [4.215, 9.023, 19.363], [10.326, 7.698, 23.688], [5.082, 4.196, 23.686], [2.637, 7.698, 23.637], [5.905, 6.207, 14.525], [5.048, 3.812, 17.0], [9.174, 9.445, 23.256], [2.671, 5.949, 21.68], [0.144, 2.448, 21.867], [5.39, 9.447, 21.868], [4.708, 5.924, 18.439], [9.176, 2.446, 23.257], [2.708, 9.851, 15.84], [5.671, 5.794, 16.635], [5.077, 0.696, 23.688], [3.15, 0.067, 18.958], [7.884, 0.698, 23.621], [10.324, 0.696, 23.685], [0.742, 5.913, 19.39], [7.33, 10.225, 17.601], [7.887, 4.199, 23.634], [2.156, 5.695, 18.002], [6.507, 0.697, 22.156], [7.918, 2.454, 21.673], [7.584, 9.452, 19.515], [0.147, 5.948, 21.872], [10.329, 4.195, 23.687], [0.097, 1.127, 17.321], [1.261, 0.697, 22.163], [9.176, 5.944, 23.259], [1.03, 3.475, 17.561], [0.491, 3.914, 12.191], [6.51, 7.697, 22.155], [6.461, 7.672, 19.865], [7.787, 5.953, 19.378], [2.046, 8.099, 15.033], [8.986, 2.345, 18.941], [2.669, 2.443, 21.681], [1.525, 6.579, 16.255], [5.392, 2.447, 21.868], [0.552, 2.33, 19.152], [3.559, 6.122, 15.833], [4.393, 9.168, 14.82], [1.27, 0.502, 19.889], [2.872, 3.08, 16.02], [3.919, 6.041, 12.793], [5.242, 5.004, 13.302], [5.25, 1.418, 12.285], [0.223, 5.605, 15.215], [6.992, 4.81, 9.664], [8.908, 7.857, 14.442], [4.126, 0.122, 17.12], [5.552, 8.014, 17.043], [5.091, 3.504, 14.183], [7.561, 2.494, 19.928], [6.882, 4.124, 19.968], [0.964, 2.292, 15.902], [3.987, 7.32, 14.25], [8.805, 1.004, 17.647], [1.804, 0.773, 14.953], [6.007, 1.988, 13.715], [4.557, 2.765, 15.669], [5.005, 7.634, 18.742]]}, "structure_after_r2SCAN": {"cell_angstrom": [10.5, 10.5, 29.0], "elements": "O O O O O O O O Si O Si O O O Si O Si O O Si O Si O O Si Si Si O O O Si O O O Si O Si O O O Si O O O O O O O O Si Si Si Si O Si O O O O Si O O Si O Si O Si O O O Si Si Hf O O Hf Hf O O O O Hf O O O O O Hf O Hf O O O O Hf O O Hf O Hf O Hf O O O O O O Hf O O O O Hf Hf Hf O Hf O O Hf O O O Hf O Hf O O O Hf Hf O O Hf O Hf O O O Hf O Hf O O O O O Al O O O O O O O Al O Sn Sn Al O Al Al Al", "tags": "001010101101101100101000000111100101010101101000101000101111001110101011212122221212212111121121211212122211222212112122112122122122112111121211111111111111111111111", "positions_angstrom": [[5.346, 7.885, 5.63], [6.791, 5.822, 6.031], [6.489, 10.303, 10.45], [0.037, 2.566, 6.846], [7.552, 8.528, 12.283], [3.437, 4.273, 8.265], [8.885, 5.388, 12.77], [1.665, 0.792, 5.878], [3.606, 9.147, 11.163], [6.95, 2.271, 10.104], [1.586, 2.216, 6.64], [6.381, 7.858, 10.021], [0.141, 9.232, 10.846], [2.336, 8.826, 7.377], [7.51, 0.786, 9.687], [1.665, 3.194, 10.049], [7.77, 0.373, 6.479], [4.191, 5.452, 6.007], [7.427, 6.05, 17.435], [1.474, 7.513, 7.853], [5.788, 4.226, 11.837], [8.383, 5.905, 6.3], [7.542, 0.557, 8.075], [5.347, 9.317, 7.827], [9.937, 8.491, 6.09], [5.214, 8.133, 8.942], [2.143, 9.734, 6.016], [7.692, 2.277, 13.652], [7.183, 9.845, 14.578], [3.866, 8.476, 9.724], [9.982, 0.076, 11.507], [5.153, 6.782, 8.026], [8.458, 3.424, 8.166], [2.752, 2.462, 12.257], [2.932, 2.97, 9.08], [3.306, 0.222, 10.983], [5.375, 6.476, 6.429], [8.159, 1.855, 16.253], [8.534, 5.994, 7.926], [2.353, 8.372, 11.8], [9.028, 3.075, 6.668], [10.055, 2.883, 14.683], [9.588, 4.918, 10.202], [8.937, 9.77, 6.18], [0.377, 6.659, 11.7], [9.098, 7.178, 5.554], [3.725, 9.862, 5.575], [1.899, 6.135, 7.074], [8.946, 0.582, 10.355], [8.52, 4.809, 9.036], [8.273, 9.144, 13.639], [2.922, 4.879, 6.834], [5.168, 9.394, 6.198], [10.449, 7.977, 7.545], [8.448, 2.795, 14.991], [0.84, 8.941, 5.312], [4.956, 8.892, 12.034], [0.485, 1.34, 11.656], [9.355, 10.181, 12.949], [1.294, 2.732, 11.577], [6.382, 10.398, 5.765], [2.355, 1.893, 8.027], [1.05, 7.893, 10.933], [4.216, 2.532, 10.047], [6.336, 3.657, 10.516], [8.192, 1.866, 5.971], [3.916, 1.64, 11.478], [2.261, 3.598, 6.043], [1.483, 7.34, 9.46], [8.988, 4.465, 5.816], [10.094, 5.245, 11.735], [6.406, 8.905, 11.27], [3.943, 2.506, 23.259], [9.518, 5.19, 19.157], [2.654, 4.26, 23.629], [5.927, 9.954, 16.145], [1.277, 4.258, 22.159], [0.155, 9.509, 21.863], [7.935, 6.002, 21.669], [7.929, 9.503, 21.668], [5.39, 1.318, 15.232], [3.939, 9.506, 23.26], [1.33, 4.116, 20.016], [5.408, 6.007, 21.862], [5.093, 7.756, 23.68], [9.279, 10.412, 19.043], [2.681, 9.507, 21.677], [3.155, 3.974, 17.93], [7.874, 4.309, 15.299], [8.849, 5.916, 14.667], [6.8, 0.924, 20.019], [7.899, 7.755, 23.621], [1.887, 9.58, 17.703], [3.002, 2.194, 18.773], [1.276, 7.759, 22.161], [1.219, 7.818, 20.082], [2.648, 0.757, 23.631], [0.221, 9.037, 18.902], [0.303, 7.449, 17.615], [3.945, 6.006, 23.257], [8.958, 7.939, 19.434], [6.528, 4.258, 22.154], [4.27, 9.114, 19.328], [10.34, 7.759, 23.684], [5.095, 4.257, 23.682], [2.651, 7.76, 23.633], [5.902, 6.229, 14.532], [5.031, 3.842, 17.004], [9.188, 9.506, 23.252], [2.685, 6.01, 21.676], [0.157, 2.509, 21.863], [5.404, 9.509, 21.864], [4.697, 5.982, 18.447], [9.19, 2.508, 23.253], [2.679, 9.881, 15.842], [5.654, 5.819, 16.658], [5.091, 0.758, 23.684], [3.145, 0.12, 18.94], [7.898, 0.759, 23.617], [10.338, 0.758, 23.681], [0.74, 5.974, 19.409], [7.301, 10.276, 17.596], [7.901, 4.26, 23.63], [2.128, 5.726, 18.001], [6.521, 0.758, 22.152], [7.932, 2.516, 21.669], [7.573, 9.506, 19.521], [0.16, 6.01, 21.868], [10.342, 4.256, 23.683], [0.103, 1.162, 17.33], [1.274, 0.758, 22.159], [9.189, 6.006, 23.255], [1.024, 3.516, 17.551], [0.539, 4.009, 12.181], [6.524, 7.758, 22.151], [6.465, 7.712, 19.854], [7.8, 6.005, 19.381], [2.042, 8.108, 15.043], [8.985, 2.392, 18.934], [2.683, 2.504, 21.677], [1.486, 6.595, 16.266], [5.405, 2.509, 21.864], [0.551, 2.378, 19.162], [3.546, 6.132, 15.863], [4.38, 9.197, 14.811], [1.256, 0.53, 19.868], [2.864, 3.114, 16.01], [3.889, 6.084, 12.835], [5.215, 5.036, 13.31], [5.244, 1.447, 12.286], [0.173, 5.635, 15.219], [6.995, 4.819, 9.66], [8.902, 7.901, 14.435], [4.109, 0.169, 17.082], [5.543, 8.049, 17.028], [5.092, 3.53, 14.176], [7.567, 2.551, 19.927], [6.899, 4.183, 19.96], [0.955, 2.323, 15.907], [3.977, 7.333, 14.316], [8.799, 1.046, 17.645], [1.784, 0.801, 14.949], [6.01, 2.016, 13.716], [4.547, 2.8, 15.67], [5.015, 7.689, 18.741]]}, "run_times": ["melt and quench of 2 cells with the learned potential PET-MAD, 64 runs (165 atoms): 2,051 to 6,573 s each on 4 vCPUs (AMD EPYC, Intel Xeon).", "r²SCAN relaxation, 127 runs (165 atoms): 98 to 1,062 s each on 16 vCPUs (AMD EPYC, Intel Xeon).", "HSE06 single point, 3 runs (165 atoms): 389 to 684 s each on 16 vCPUs (AMD EPYC)."]}